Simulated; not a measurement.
{"formula": "LiZnF4", "space_group": "P2_1/c", "property": "magnetic ground state among collinear orders", "method": {"name": "r²SCAN", "program": "dft", "known_error": "On insulators without a U in our tests, it told rightly whether a magnet has a net moment or is an antiferromagnet in 124 of 135, missed measured ordered moments by 0.4 μB on average, and gave an order to 9 of 22 that really have none. Its competing phases and elements may have used any of our builds. Put on one zero, their energies agreed within 0.13 meV per atom in nine of ten, but about one magnetic run in fifty ended in another state."}, "notes": ["The moments are spins alone, and a site's is that within a sphere whose radius is about 0.4 of its atom's shortest bond.", "A label such as F1 counts that element's sites, in the structure's order."], "caution": "Some of these results are doubtful; see the notes after them.", "values": {"magnetic_order": "ferromagnetic", "kind_of_order_is_decided_in_this_method": true, "net_moment_μB_per_formula_unit": 1.0, "magnetisation_T": 0.18, "site_moments_μB": {"Zn": 0.3, "F1": 0.2, "F2": 0.15}, "list_of_orders": [{"order": "parallel spins", "energy_meV_per_magnetic_atom": 0}, {"order": "spins opposed in none of the Zn–Zn pairs at 3.63 Å, none at 4.59 Å and all at 5.38 Å", "energy_meV_per_magnetic_atom": 3.4}, {"order": "spins opposed in 1/4 of the Zn–Zn pairs at 3.63 Å, half at 4.59 Å and none at 5.38 Å", "energy_meV_per_magnetic_atom": 6.7}, {"order": "spins opposed in half of the Zn–Zn pairs at 3.63 Å, all at 4.59 Å and none at 5.38 Å", "energy_meV_per_magnetic_atom": 12.3}, {"order": "spins opposed in all of the Zn–Zn pairs at 3.63 Å, none at 4.59 Å and all at 5.38 Å", "energy_meV_per_magnetic_atom": 24}]}, "structure": {"cell": {"a": 5.377, "b": 4.589, "c": 5.633, "beta": 113.21}, "sites": [["Li", "2a", 0, 0, 0], ["Zn", "2d", 0.5, 0, 0.5], ["F", "4e", 0.1654, 0.1806, 0.3528], ["F", "4e", 0.3528, 0.7136, 0.6448]], "relaxed_in": "r²SCAN", "starting_structure": "a calculated one from the Alexandria database"}, "ground_state": {"method": "r²SCAN", "program": "dft", "energy_above_hull_meV_per_atom": 24}, "notes_on_the_results": {"notes": ["By their coarse meshes of k-points, the list's energies can be several meV off.", "This is the lowest state found from 12 collinear starts. The list's distances and energies, per Zn, are from rougher runs with fewer k-points, on the structure relaxed from parallel spins. With the full k-points, and relaxed only where that promised a gain, the best other state lies 3.4 meV per Zn higher. The list leaves out further states, from +12.4 up.", "In r²SCAN, a gap as narrow as this crystal's is often half the real one, or less."]}}